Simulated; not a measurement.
{"formula": "TaNbAuC", "space_group": "R3m", "property": "Bader charges", "method": {"name": "r²SCAN, with Bader's analysis of the density", "program": "our DFT code", "known_error": "In our tests on over 100 crystals, our DFT code's and VASP's mean charges of an element differed by 0.01 e in the median, and by about 0.3 e at most, in perchlorates, where our DFT code's match a calculation with all the electrons."}, "notes": ["A Bader charge is not an oxidation state: in a salt it's usually smaller, and in an alloy it also counts how the atoms share the space.", "Our own script averages the atoms' charges, and gives any maximum of the density on a bond between two like atoms of a non-metal or metalloid to those atoms.", "Electrons between the atoms, as in an electride, count as an atom's unless the density has a maximum there.", "The values leave out spin–orbit coupling."], "values": {"mean_charges_e": {"Ta": 1.64, "Nb": 1.36, "Au": -1.02, "C": -1.97}, "mean_basin_volumes_Å3": {"Ta": 12.7, "Nb": 13.6, "Au": 22.1, "C": 11.0}}, "structure": {"cell": {"a": 3.139, "c": 20.864}, "sites": [["Ta", "3a", 0, 0, 0], ["Nb", "3a", 0, 0, 0.2178], ["Au", "3a", 0, 0, 0.4401], ["C", "3a", 0, 0, 0.6103]], "relaxed_in": "r²SCAN", "starting_structure": "a calculated one from the Alexandria database"}, "ground_state": {"method": "r²SCAN", "program": "our DFT code", "energy_above_hull_meV_per_atom": 44, "magnetic_order": "none"}, "run_times": {"this_property": ["Our DFT code, r²SCAN single point with Bader charges (4 atoms, 4,624 k-points): 32 s on 4 vCPUs (AMD EPYC)."]}}